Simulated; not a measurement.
{"formula": "GdTmCu2O4", "space_group": "P-3m1", "property": "magnetic ground state among collinear orders", "method": {"name": "r²SCAN", "program": "our DFT code", "known_error": "On compounds whose moments are Gd's in our tests, it told rightly whether a magnet has a net moment or is an antiferromagnet in 74 of 88, and gave a net moment to 14 of the 68 antiferromagnets. Its competing phases and elements may have used any of our builds. Put on one zero, their energies agreed within 0.13 meV per atom in nine of ten, but about one magnetic run in fifty ended in another state."}, "notes": ["The moments are spins alone, and a site's is that within a sphere whose radius is about 0.4 of its atom's shortest bond.", "Tm is calculated as trivalent, with its 4f electrons held in the core, so their moment and levels are left out. Its PAW file is pslibrary's, regenerated with an added f projector that was set by agreement with VASP.", "r²SCAN binds monovalent Cu in oxides too weakly against divalent Cu and the metal, by about 0.1 eV for each Cu atom in our test against measurement. So it makes Cu₂O unstable against CuO and Cu, though the real one is stable. Tm's empty 4f level may really lie below the conduction band, and narrow the gap.", "The gap in r²SCAN is usually too narrow, unless a real 4f level lies inside it.", "The nearest spins form triangles, whose three spins can't all be opposed. So a non-collinear order, which this search leaves out, may be lower."], "caution": "Some of these results are doubtful; see the notes after them.", "structure": {"cell": {"a": 3.527, "c": 11.338}, "sites": [["Gd", "1a", 0, 0, 0], ["Tm", "1b", 0, 0, 0.5], ["Cu", "2d", "1/3", "2/3", 0.254], ["O", "2d", "1/3", "2/3", 0.0946], ["O", "2d", "1/3", "2/3", 0.4135]], "relaxed_in": "r²SCAN", "starting_structure": "a calculated one from the Open Quantum Materials Database"}, "values": {"magnetic_order_without_the_4f_moments_of_Tm": "antiferromagnetic", "kind_of_order_is_decided_in_this_method": true, "net_moment_without_the_4f_moments_of_Tm_μB_per_formula_unit": 0.0, "site_moments_without_the_4f_moments_of_Tm_μB": {"Gd": [6.85, -6.85]}, "list_of_orders": [{"order": "the ground state's order (spins opposed in 2/3 of the Gd–Gd pairs at 3.53 Å, 2/3 at 6.11 Å and all at 11.34 Å)", "energy_meV_per_magnetic_atom": -5.3}, {"order": "spins opposed in 2/3 of the Gd–Gd pairs at 3.53 Å, 2/3 at 6.11 Å and none at 11.34 Å", "energy_meV_per_magnetic_atom": -5.2}, {"order": "spins opposed in 2/3 of the Gd–Gd pairs at 3.53 Å, 1/3 at 6.11 Å and none at 11.34 Å", "energy_meV_per_magnetic_atom": -5.2}, {"order": "spins opposed in 1/3 of the Gd–Gd pairs at 3.53 Å, 2/3 at 6.11 Å and none at 11.34 Å", "energy_meV_per_magnetic_atom": -2.6}, {"order": "parallel spins", "energy_meV_per_magnetic_atom": 0}]}, "ground_state": {"method": "r²SCAN", "program": "our DFT code", "energy_above_hull_meV_per_atom": 33}, "notes_on_the_results": {"notes": ["By their coarse meshes of k-points, the list's energies can be several meV off.", "Spins are opposed in 2/3 of the Gd–Gd pairs at 3.53 Å. The spins form alternating (011) layers, 2.9 Å apart.", "This is the lowest state found from six collinear starts. The list's distances and energies, per Gd, are from rougher runs with fewer k-points, on the structure relaxed from parallel spins. With the full k-points, and relaxed only where that promised a gain, this state lies 5.2 meV per Gd below parallel spins. Relaxing this order promised next to no gain, so its structure is the one to which the parallel start relaxed. The list leaves out further states, from 0.0 up."]}}